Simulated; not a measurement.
{"formula": "Cu2MnSnSe4", "space_group": "I-42m", "property": "surface energy and band edges", "of": {"face": "(1 1 2)", "terminations": ["Cu2MnSn, with 2 Se at 0.75 Å beneath it as cut", "2 Se, with 2 Se at 0.15 Å and Cu2MnSn at 0.90 Å beneath it as cut"]}, "method": {"name": "r²SCAN on a slab", "program": "dft"}, "notes": ["The cut breaks 3.5 Cu–Se (2.42 Å), 1.7 Mn–Se (2.54 Å) and 1.7 Sn–Se (2.58 Å) bonds per nm², for the two new faces together.", "The slab's two sides differ, so its energy and stress are their means, and any pair of numbers is in the order of the terminations.", "The slab is bare and stoichiometric. A learned potential (PET-OMat) chose its cut.", "The values leave out spin–orbit coupling.", "The remaining notes are on the crystal's structure and ground state.", "r²SCAN can choose the wrong magnetic order, or give one to a crystal that really has none."], "caution": "Some of these results are doubtful; see the notes after them.", "structure": {"cell": {"a": 5.764, "c": 11.408}, "sites": [["Cu", "4d", 0, 0.5, 0.25], ["Mn", "2a", 0, 0, 0], ["Sn", "2b", 0, 0, 0.5], ["Se", "8i", 0.2468, 0.2468, 0.1362]], "relaxed_in": "r²SCAN", "starting_structure": "a calculated one from the Materials Project", "slab": {"atoms": 96, "thickness_A": 19.9, "surface_cell": {"a": 10.75, "b": 10.75, "gamma": 98.6}}}, "values": {"mean_surface_energy_J_per_m2": null, "ionisation_energy_eV": null, "electron_affinity_eV": null}, "ground_state": {"method": "r²SCAN", "program": "dft", "energy_above_hull_meV_per_atom": 12, "magnetic_order": "antiferromagnetic"}, "notes_on_the_results": {"notes": ["As cut, the slab seems to have an electric field inside, from a polar cut or from charge that passes between its sides, and it wasn't relaxed. Another termination of this face needn't have one. Such a field tilts a slab's levels, and makes its energy depend on its thickness. So its figures are unreliable, and none is given as a value.", "The remaining notes are on the crystal's structure and ground state.", "The ground state's band edges weren't searched for again with spin–orbit coupling, so its gap with that may be too wide.", "Calculated moments can open a gap as narrow as this crystal's in one that is really a metal, as r²SCAN's do in TaSe₂, though a real gap may also be wider."], "on_the_method": {"known_error": "None applies, since it gives no value."}}, "run_times": {"this_property": ["The learned potential PET-OMat, first guess at the structure, which DFT may not use (16 atoms): 9 s on 4 vCPUs (AMD EPYC).", "The learned potential PET-OMat, screening and relaxations of candidate slabs, 4 runs (at most 96 atoms): from 65 s (1 face) to 5.4 min (13 faces) on 16 vCPUs, summing to 9.2 min.", "r²SCAN relaxation in a fixed cell, 18 runs (spin-polarised, cell with vacuum): from 52 s (32 atoms, 8 k-points, 4 steps) to 16 min (96 atoms, 14 k-points, 8 steps) on 16 vCPUs (AMD EPYC), summing to 1.7 h.", "r²SCAN relaxation in a fixed cell (96 atoms, 16 k-points, spin-polarised, cell with vacuum, 6 steps): 8.6 min on 32 vCPUs (AMD EPYC).", "r²SCAN single point, 38 runs (spin-polarised): from 22 s (32 atoms, 6 k-points, cell with vacuum) to 28 min (80 atoms, 40 k-points, cell with vacuum) on 16 vCPUs (AMD EPYC), summing to 3.0 h.", "r²SCAN single point, 3 runs (96 atoms, spin-polarised, cell with vacuum): from 8.7 min to 17 min (both of those: 30 k-points) on 32 vCPUs, summing to 37 min.", "r²SCAN single point with band energies, 3 runs (spin-polarised): from 14 s (16 atoms, 64 k-points, bands at 1 k-point) to 3.5 min (48 atoms, 15 k-points, bands at 18 k-points, cell with vacuum) on 16 vCPUs (AMD EPYC), summing to 6.5 min.", "r²SCAN single point with band energies (16 atoms, 25 k-points, bands at 1 k-point, spin-polarised): 19 s on 4 vCPUs (AMD EPYC).", "HSE06 single point with band energies, 3 runs (16 atoms, 25 k-points, spin-polarised): from 58 s (bands at 1 k-point) to 87 s (bands at 5 k-points) on 16 vCPUs (AMD EPYC), summing to 3.4 min.", "PBEsol+U single point, 2 runs (16 atoms, 15 k-points, spin-polarised): 13 to 14 s each on 4 vCPUs (AMD EPYC).", "PBEsol+U search for the lowest filling of the orbitals (16 atoms, 15 k-points, spin-polarised, light settings): 15 s on 4 vCPUs (AMD EPYC).", "HSE06 single point, 6 runs (spin-polarised, cell with vacuum): from 4.3 min (32 atoms, 6 k-points) to 21 min (64 atoms, 4 k-points) on 16 vCPUs (AMD EPYC), summing to 73 min.", "HSE06 single point (48 atoms, 6 k-points, spin-polarised, cell with vacuum): 7.3 min on 32 vCPUs (AMD EPYC).", "Together these used 128 vCPU-hours.", "These runs were for 8 cuts of its faces together."]}}